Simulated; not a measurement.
{"material": "amorphous SiO₂/largely crystalline HfO₂ with an oxide layer of 75% Ba and 25% Po", "family": "dipole layers between amorphous silica and largely crystalline hafnia", "design": {"dopant": "Ba", "codopant": "Po", "share": 25}, "added_cations_1e14_per_cm2": {"Ba": 5.44, "Po": 1.81}, "method": "Learned potentials made this structure. NEP89 quenched the two films, and PET-MAD relaxed them, and then, with every mass set to 25 u, melted the middle of the stack at 5000 K, held it at 3200 K for 4.5 ps, cooled it to 1400 K in 9 ps and then to 100 K, and relaxed it. r²SCAN at 500 eV (PAW, Γ point, dipole correction) then relaxed it for up to 12 steps, towards 0.12 eV/Å. Atoms tagged 0 stayed where the potentials put them, and those tagged 2 moved as one body. The undoped stacks' and crystalline oxides' values were calculated beforehand in the DFT code, with the same PAW files. A threshold shift is the vacuum step of a blank, which is the same stack with a layer of HfO₂, less this stack's.", "check_against_measurements": "This method missed its check: for six elements, differences between mean shifts were 0.32 V off, where 0.25 was allowed and predicting no change gives 0.44. That supports a large change's direction, and not its size. The other quantities are unchecked. No measured shift was compared for Ba. No measured shift was compared for Po.", "limits": "There is no silicon channel, gate metal or fixed charge, and the layer was put at the interface by hand. The potentials have no explicit long-range electrostatics. PET-MAD's energies favour large dipoles more than r²SCAN's do, so it probably exaggerates differences between layers. The slab's free faces can set its gap. The melt's height is fixed by an assumed volume for each oxide, which the added thickness mostly repeats.", "note": "This is one small glass. Its step scatters from glass to glass by 0.6 to 1.2 V, depending on the layer, so only the mean of many is a prediction. A state's shares are as the DFT code divides it among the atoms, and another division would give other shares.", "zero_of_the_shifts": "The blank only adds HfO₂ to HfO₂, which should shift nothing, yet its vacuum step lies 0.26 ± 0.05 V from that of the stack with no layer, for an unknown cause. So the zero of these shifts is unsure by about that much, and those from the blank were mostly more negative than the measured ones.", "threshold_shift_of_all_cells_V": {"mean": -1.208, "standard_error": 0.083, "cells": 128, "mean_from_the_stack_with_no_layer": -0.944}, "r2SCAN": {"vacuum_step_hafnia_less_silica_eV": 0.371, "slab_gap_eV": 2.915, "highest_filled_state_shares": {"Si": 0.02, "O": 0.94, "Hf": 0.01, "Ba": 0.02, "Po": 0.01}, "lowest_empty_state_shares": {"Si": 0.0, "O": 0.45, "Hf": 0.04, "Ba": 0.05, "Po": 0.45}, "threshold_shift_V": -2.284, "largest_force_left_eV_per_angstrom": 0.182, "dopants": {"Ba": {"effective_coordination_number": 5.11, "oxygen_bond_angstrom": 2.68, "share_of_its_oxygens_on_Si": 0.48, "share_of_its_oxygens_on_Hf": 0.43}, "Po": {"effective_coordination_number": 3.34, "oxygen_bond_angstrom": 2.055, "share_of_its_oxygens_on_Si": 0.14, "share_of_its_oxygens_on_Hf": 0.57}}, "Si_O_Si_bridges": 45, "oxygens_on_one_Si": 6, "O_O_bonds": 0}, "structure_from_the_learned_potentials": {"cell_angstrom": [10.5, 10.5, 30.0], "elements": "Si Si O O O O Si Si O Si Si Si O O Si O O O O O Si Si Si O Si Si O O Si Si O Si O O O O O Si Si O O O O O O O O O O O Si O Si O O O Si O O O Si O O O O O O O O Si Si O O O O O O O O Hf Hf O Hf Hf O O Hf O O Hf Hf O O O Hf O O O O O O O Hf O O Hf Hf Hf Hf O O Hf Hf O O O Hf Hf O O O O O O Hf O O Hf Hf O O O O Hf O O Hf O O O Hf O Hf O O Ba O O Ba O Ba O Po Ba Po Ba O O O Ba O O", "tags": "010100010111011111010101011000001110111100011011101101011010000110011010122222112222222112211212121211111112222112212221112122121212211111221111111111111111111111", "positions_angstrom": [[0.085, 1.847, 6.415], [0.958, 8.031, 9.38], [5.733, 1.923, 9.078], [1.418, 3.061, 11.724], [9.48, 2.924, 5.784], [9.494, 8.159, 6.355], [8.336, 3.964, 6.411], [0.752, 10.366, 11.239], [6.788, 7.422, 6.125], [2.505, 2.142, 10.979], [6.916, 1.923, 10.176], [3.03, 0.029, 12.862], [6.843, 3.628, 5.836], [3.368, 6.759, 12.102], [4.282, 7.932, 11.504], [2.439, 5.06, 14.079], [6.39, 6.086, 15.275], [7.991, 7.142, 13.355], [8.656, 5.58, 6.306], [5.764, 7.884, 12.223], [0.212, 9.227, 6.706], [0.324, 4.188, 11.327], [4.4, 2.756, 8.683], [9.457, 4.006, 12.217], [8.275, 7.118, 6.787], [8.676, 6.933, 9.859], [1.064, 8.859, 10.763], [4.267, 8.167, 5.344], [3.259, 9.254, 6.094], [3.869, 7.798, 8.462], [1.657, 8.867, 5.983], [5.261, 3.991, 6.097], [9.051, 5.59, 15.122], [7.241, 4.713, 13.185], [1.613, 0.926, 10.331], [4.216, 2.88, 5.472], [1.373, 7.41, 13.807], [8.269, 0.429, 12.15], [7.685, 5.863, 14.362], [3.473, 3.02, 9.997], [1.594, 2.156, 5.866], [10.28, 0.24, 6.219], [2.362, 7.375, 8.89], [4.619, 7.902, 9.903], [9.67, 0.157, 11.348], [8.092, 7.309, 8.407], [8.363, 1.639, 9.518], [3.469, 1.457, 12.105], [6.995, 3.311, 11.029], [3.715, 9.208, 7.664], [7.95, 4.429, 11.747], [8.116, 8.096, 10.83], [5.203, 6.975, 6.023], [8.121, 5.599, 10.621], [8.313, 3.641, 7.991], [3.561, 0.083, 14.334], [7.355, 8.126, 12.254], [0.012, 2.103, 8.017], [10.285, 6.926, 9.618], [4.516, 6.73, 7.463], [3.172, 1.799, 6.143], [5.078, 5.465, 5.397], [3.427, 1.845, 7.754], [1.026, 5.578, 11.746], [10.179, 3.756, 9.871], [3.462, 0.288, 5.587], [4.916, 3.97, 7.71], [3.682, 9.375, 11.928], [6.879, 0.711, 11.252], [9.313, 2.744, 8.885], [2.035, 6.173, 13.008], [0.502, 9.185, 8.325], [0.581, 2.515, 20.427], [4.385, 4.278, 22.843], [1.908, 2.522, 24.601], [4.717, 6.027, 24.655], [9.967, 2.52, 24.656], [1.908, 6.025, 24.602], [4.131, 9.633, 17.174], [9.739, 5.945, 19.43], [3.274, 9.524, 23.128], [7.157, 9.526, 24.6], [5.862, 7.773, 24.23], [0.611, 4.27, 24.231], [4.385, 0.775, 22.844], [1.857, 7.775, 22.643], [0.61, 7.771, 24.23], [5.603, 8.029, 19.29], [8.113, 1.432, 18.773], [0.613, 0.771, 24.231], [8.525, 9.523, 23.128], [8.543, 7.656, 18.992], [5.899, 5.937, 20.68], [9.637, 0.772, 22.843], [4.244, 2.336, 19.384], [7.107, 7.771, 22.643], [2.9, 0.778, 19.039], [1.908, 9.523, 24.601], [0.462, 9.316, 20.413], [7.159, 6.026, 24.603], [7.196, 2.319, 16.054], [2.999, 9.475, 20.948], [7.126, 4.272, 20.447], [4.164, 5.86, 17.13], [5.843, 2.712, 20.525], [1.69, 7.692, 20.493], [1.768, 4.24, 20.507], [3.274, 6.027, 23.128], [5.86, 0.774, 24.231], [4.716, 9.524, 24.655], [7.155, 2.523, 24.6], [4.146, 9.446, 19.072], [10.039, 9.208, 18.346], [9.968, 6.021, 24.653], [1.857, 4.274, 22.645], [3.372, 4.233, 19.239], [8.524, 2.521, 23.129], [8.524, 6.022, 23.128], [4.714, 2.527, 24.656], [7.895, 9.589, 20.916], [3.015, 2.46, 21.031], [0.672, 9.067, 16.759], [9.635, 4.27, 22.844], [8.33, 2.599, 21.073], [3.274, 2.526, 23.128], [7.107, 0.773, 22.644], [0.21, 0.614, 18.787], [5.859, 4.275, 24.232], [9.887, 2.598, 18.717], [7.105, 4.275, 22.645], [8.371, 6.003, 21.008], [1.857, 0.776, 22.643], [9.636, 7.773, 22.841], [7.179, 7.707, 20.467], [8.57, 4.286, 18.991], [3.101, 6.041, 20.989], [7.178, 0.992, 20.5], [4.429, 2.57, 17.332], [4.386, 7.776, 22.842], [9.967, 9.521, 24.655], [1.476, 0.636, 20.481], [0.559, 5.975, 20.933], [4.397, 6.074, 19.327], [5.468, 0.452, 19.543], [0.614, 4.524, 18.8], [5.767, 1.791, 13.832], [0.524, 7.342, 18.712], [8.37, 1.54, 13.247], [1.578, 6.025, 16.436], [0.15, 2.59, 16.946], [4.767, 8.236, 15.236], [5.961, 4.662, 18.57], [5.453, 4.312, 16.654], [2.123, 0.774, 16.569], [6.901, 0.484, 16.964], [9.918, 8.76, 14.612], [6.414, 10.218, 15.149], [8.619, 9.855, 16.939], [1.378, 10.472, 12.758], [9.539, 3.101, 14.854], [7.826, 9.541, 12.863], [3.073, 7.638, 18.982]]}, "structure_after_r2SCAN": {"cell_angstrom": [10.5, 10.5, 30.0], "elements": "Si Si O O O O Si Si O Si Si Si O O Si O O O O O Si Si Si O Si Si O O Si Si O Si O O O O O Si Si O O O O O O O O O O O Si O Si O O O Si O O O Si O O O O O O O O Si Si O O O O O O O O Hf Hf O Hf Hf O O Hf O O Hf Hf O O O Hf O O O O O O O Hf O O Hf Hf Hf Hf O O Hf Hf O O O Hf Hf O O O O O O Hf O O Hf Hf O O O O Hf O O Hf O O O Hf O Hf O O Ba O O Ba O Ba O Po Ba Po Ba O O O Ba O O", "tags": "010100010111011111010101011000001110111100011011101101011010000110011010122222112222222112211212121211111112222112212221112122121212211111221111111111111111111111", "positions_angstrom": [[0.085, 1.847, 6.415], [0.96, 8.027, 9.381], [5.733, 1.923, 9.078], [1.409, 3.005, 11.711], [9.48, 2.924, 5.784], [9.494, 8.159, 6.355], [8.336, 3.964, 6.411], [0.806, 10.357, 11.235], [6.788, 7.422, 6.125], [2.536, 2.123, 10.974], [6.932, 1.9, 10.168], [3.11, 0.013, 12.845], [6.843, 3.628, 5.836], [3.493, 6.684, 12.074], [4.371, 7.901, 11.508], [2.525, 4.878, 13.964], [6.474, 6.242, 15.174], [8.16, 7.123, 13.264], [8.656, 5.58, 6.306], [5.866, 7.895, 12.201], [0.212, 9.227, 6.706], [0.361, 4.177, 11.312], [4.4, 2.756, 8.683], [9.492, 4.071, 12.205], [8.275, 7.118, 6.787], [8.694, 6.938, 9.852], [1.079, 8.84, 10.766], [4.267, 8.167, 5.344], [3.259, 9.254, 6.094], [3.869, 7.798, 8.462], [1.657, 8.867, 5.983], [5.261, 3.991, 6.097], [9.069, 5.504, 15.077], [7.244, 4.738, 13.137], [1.677, 0.892, 10.31], [4.216, 2.88, 5.472], [1.55, 7.299, 13.816], [8.33, 0.438, 12.122], [7.751, 5.886, 14.283], [3.472, 3.034, 9.988], [1.594, 2.156, 5.866], [10.28, 0.24, 6.219], [2.362, 7.375, 8.89], [4.644, 7.896, 9.888], [9.734, 0.182, 11.316], [8.092, 7.309, 8.407], [8.367, 1.616, 9.477], [3.527, 1.433, 12.069], [7.047, 3.302, 10.99], [3.715, 9.208, 7.664], [7.973, 4.437, 11.719], [8.18, 8.132, 10.802], [5.203, 6.975, 6.023], [8.118, 5.605, 10.585], [8.313, 3.641, 7.991], [3.655, 0.095, 14.313], [7.458, 8.15, 12.248], [0.012, 2.103, 8.017], [10.301, 6.905, 9.592], [4.516, 6.73, 7.463], [3.172, 1.799, 6.143], [5.078, 5.465, 5.397], [3.427, 1.845, 7.754], [1.128, 5.543, 11.691], [10.183, 3.749, 9.865], [3.462, 0.288, 5.587], [4.916, 3.97, 7.71], [3.739, 9.33, 11.935], [6.921, 0.674, 11.227], [9.313, 2.744, 8.885], [2.165, 6.077, 12.968], [0.502, 9.185, 8.325], [0.898, 2.721, 20.42], [4.694, 4.504, 22.859], [2.217, 2.748, 24.616], [5.026, 6.253, 24.67], [10.276, 2.746, 24.671], [2.217, 6.251, 24.617], [4.447, 9.918, 17.216], [10.072, 6.172, 19.45], [3.583, 9.75, 23.143], [7.466, 9.752, 24.615], [6.171, 7.999, 24.245], [0.92, 4.495, 24.246], [4.694, 1.001, 22.86], [2.166, 8.001, 22.658], [0.919, 7.997, 24.245], [5.944, 8.269, 19.292], [8.454, 1.602, 18.768], [0.922, 0.996, 24.246], [8.834, 9.749, 23.143], [8.878, 7.876, 18.999], [6.206, 6.186, 20.736], [9.946, 0.998, 22.858], [4.549, 2.526, 19.398], [7.416, 7.997, 22.658], [3.201, 0.991, 19.05], [2.217, 9.748, 24.616], [0.781, 9.531, 20.386], [7.468, 6.252, 24.618], [7.485, 2.247, 15.986], [3.302, 9.708, 20.96], [7.459, 4.516, 20.474], [4.415, 5.978, 17.098], [6.178, 2.967, 20.448], [2.01, 7.909, 20.506], [2.104, 4.455, 20.537], [3.582, 6.252, 23.144], [6.169, 0.999, 24.246], [5.025, 9.749, 24.67], [7.464, 2.748, 24.615], [4.46, 9.674, 19.11], [10.388, 9.4, 18.324], [10.277, 6.247, 24.668], [2.166, 4.5, 22.66], [3.72, 4.456, 19.268], [8.833, 2.746, 23.144], [8.833, 6.247, 23.143], [5.023, 2.753, 24.672], [8.21, 9.815, 20.92], [3.334, 2.677, 21.037], [0.995, 9.304, 16.727], [9.944, 4.495, 22.86], [8.642, 2.828, 21.08], [3.583, 2.752, 23.143], [7.416, 0.999, 22.659], [0.547, 0.834, 18.731], [6.168, 4.501, 24.247], [10.21, 2.8, 18.718], [7.414, 4.501, 22.66], [8.693, 6.237, 21.011], [2.166, 1.002, 22.658], [9.944, 7.998, 22.856], [7.51, 7.939, 20.48], [8.916, 4.491, 19.014], [3.414, 6.26, 21.001], [7.513, 1.222, 20.495], [4.743, 2.838, 17.344], [4.695, 8.001, 22.857], [10.276, 9.747, 24.67], [1.784, 0.847, 20.496], [0.877, 6.201, 20.954], [4.729, 6.314, 19.377], [5.776, 0.678, 19.581], [0.957, 4.733, 18.843], [5.884, 1.733, 13.946], [0.87, 7.532, 18.695], [8.414, 1.611, 13.149], [1.838, 5.547, 16.474], [0.504, 2.951, 16.927], [4.774, 8.308, 15.368], [6.372, 5.056, 18.576], [5.812, 4.541, 16.729], [2.385, 0.963, 16.587], [7.194, 0.475, 16.964], [10.128, 8.634, 14.691], [6.584, 10.159, 15.223], [8.949, 9.965, 16.886], [1.452, 10.451, 12.748], [9.676, 3.058, 14.816], [7.942, 9.554, 12.874], [3.422, 7.864, 19.014]]}, "run_times": ["melt and quench of 2 cells with the learned potential PET-MAD, 64 runs (162 atoms): 1,970 to 12,846 s each on 4 vCPUs (AMD EPYC, Intel Xeon).", "r²SCAN relaxation, 128 runs (162 atoms): 371 to 2,532 s each on 16 vCPUs (AMD EPYC, Intel Xeon).", "HSE06 single point, 4 runs (162 atoms): 584 to 1,464 s each on 16 vCPUs (AMD EPYC, Intel Xeon)."]}